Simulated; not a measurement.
{"formula": "CoNi5", "space_group": "P-6m2", "property": "Bader charges", "method": {"name": "r²SCAN, with Bader's analysis of the density", "program": "our DFT code", "known_error": "In our tests on over 100 crystals, our DFT code's and VASP's mean charges of an element differed by 0.01 e in the median, and by about 0.3 e at most, in perchlorates, where our DFT code's match a calculation with all the electrons."}, "notes": ["A Bader charge is not an oxidation state: in a salt it's usually smaller, and in an alloy it also counts how the atoms share the space.", "Our own script averages the atoms' charges, and gives any maximum of the density on a bond between two like atoms of a non-metal or metalloid to those atoms.", "Electrons between the atoms, as in an electride, count as an atom's unless the density has a maximum there.", "The remaining notes are on the crystal's structure and ground state.", "r²SCAN puts the magnetic metals Cr, Fe and Co too low in energy beside many of their compounds, so one that has been made can seem unstable, most of all where that element is among its competing phases.", "r²SCAN can give a metal moments that are too large, or that the real one lacks, and can choose the wrong order."], "caution": "The crystal's structure or ground state is in some doubt; see the notes after the results.", "values": {"mean_charges_e": {"Co": 0.13, "Ni": -0.03}, "mean_basin_volumes_Å3": {"Co": 10.3, "Ni": 10.6}}, "structure": {"cell": {"a": 2.456, "c": 12.135}, "sites": [["Co", "1a", 0, 0, 0], ["Ni", "1d", "1/3", "2/3", 0.5], ["Ni", "2g", 0, 0, 0.3328], ["Ni", "2h", "1/3", "2/3", 0.1653]], "relaxed_in": "r²SCAN", "starting_structure": "a calculated one from the Alexandria database"}, "ground_state": {"method": "r²SCAN", "program": "our DFT code", "energy_above_hull_meV_per_atom": 34, "magnetic_order": "ferromagnetic"}, "notes_on_the_results": {"notes": ["The remaining notes are on the crystal's structure and ground state.", "Another structure of this formula, one from Alexandria in space group P4/mmm, lies 28 meV per atom below the crystal."]}, "run_times": {"this_property": ["Our DFT code, r²SCAN single point with Bader charges (6 atoms, 1,600 k-points, spin-polarised): 95 s on 4 vCPUs (AMD EPYC)."]}}